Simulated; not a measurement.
{"formula": "CuInGa", "space_group": "F-43m", "property": "Bader charges", "method": {"name": "r²SCAN, with Bader's analysis of the density", "program": "our DFT code", "known_error": "In our tests on over 100 crystals, our DFT code's and VASP's mean charges of an element differed by 0.01 e in the median, and by about 0.3 e at most, in perchlorates, where our DFT code's match a calculation with all the electrons."}, "notes": ["A Bader charge is not an oxidation state: in a salt it's usually smaller, and in an alloy it also counts how the atoms share the space.", "Our own script averages the atoms' charges, and gives any maximum of the density on a bond between two like atoms of a non-metal or metalloid to those atoms.", "Electrons between the atoms, as in an electride, count as an atom's unless the density has a maximum there."], "structure": {"cell": {"a": 6.044}, "sites": [["Cu", "4a", 0, 0, 0], ["In", "4c", 0.25, 0.25, 0.25], ["Ga", "4d", 0.75, 0.75, 0.75]], "relaxed_in": "r²SCAN", "starting_structure": "a calculated one from the Alexandria database"}, "values": {"mean_charges_e": {"Cu": -0.46, "In": 0.38, "Ga": 0.07}, "mean_basin_volumes_Å3": {"Cu": 15.7, "In": 20.8, "Ga": 18.7}}, "ground_state": {"method": "r²SCAN", "program": "our DFT code", "energy_above_hull_meV_per_atom": 37, "magnetic_order": "none"}, "run_times": {"this_property": ["Our DFT code, r²SCAN single point with Bader charges (3 atoms, 16×16×16 k-mesh): 14 s on 4 vCPUs (Intel Xeon)."]}}